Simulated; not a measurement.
{"material": "PbI₂ on PtSeTe", "family": "stacked monolayers of unlike semiconductors", "design": {"first": "PtSeTe", "second": "PbI2"}, "what": "The band offsets of one monolayer on another. The barrier for an electron is the second sheet's conduction edge less the first's, and for a hole the first's valence edge less the second's. Where a sheet's two faces are of different elements, the one named last faces the other sheet. A polar sheet's free structure may be given either way up. No sheet's stability was tested. Structures are Cartesian, in Å.", "method": "The programs are VASP 6.6.1 (our patched build r9) and our DFT code, both without spin polarisation. Each free sheet is relaxed in r²SCAN+rVV10 in VASP, within its structure type, after a rough relaxation in PBEsol. Its band edges against the vacuum are from HSE06 in VASP, plus a shift by spin–orbit coupling. Its r²SCAN edges, which are given for comparison, are also VASP's, without the coupling. For PtSeTe, the spin–orbit shift is from r²SCAN in VASP. The rise in the vacuum level across PtSeTe is from HSE06 in VASP, without the coupling. For PbI₂, the spin–orbit shift is the difference between HSE06's bands with and without the coupling, in our DFT code. That sheet's bands are then interpolated onto a finer k-mesh, with the help of r²SCAN's bands with the coupling, also from our DFT code. A slightly strained common cell gives the spacing, the binding and the dipole that joining makes, which is added to the offsets. The stack is relaxed in r²SCAN+rVV10 in VASP, with no dipole correction. Its binding and dipole are from single points in r²SCAN+rVV10 in our DFT code, with a dipole correction and without spin–orbit coupling. The common cell stands for a twisted or incommensurate stack, on which the spacing and binding depend. The sheets' mixing of states and screening of each other are left out, as are excitons, and an alloy is one ordered cell. The check against measurements used only VASP, with spin–orbit shifts from r²SCAN, so the steps in our DFT code are untested against measurement.", "check_against_measurements": {"summary": "No barrier for electrons was scored against a measurement in this family. Five between dichalcogenides of Mo, W or Pt were missed by 0.07 eV on average (Baranowski 2017, Li 2021, Catanzaro 2023, Zhao 2024, Zhang 2025). The one that was found for another sheet, from MoS₂ into BN, is converted from two measurements for holes that disagree (Xing 2020, Huberich 2026), and the calculation is 1.3 eV under their mean. The barrier for holes failed its check, mostly through doubtful measurements that it missed by up to 2.8 eV, as from WSe₂ into SnS₂ (Zribi 2019). It was 0.4 to 0.5 eV too small into BN from three dichalcogenides (Ulstrup 2019, Sushko 2020, Magorrian 2022), and 0.4 too large from MoSe₂ into PbI₂ (Xiao 2020). From WS₂ into GaS it is 0.97 eV, against 0.58 for stoichiometric GaS and 0.92 for a sulphur-poor film (Lu 2021). The least change below is a guess from those misses. No binding energy was checked.", "properties": {"barrier for electrons": {"bar": "unchecked", "least_change_taken_as_resolved": "0.6 eV"}}, "failed": {"barrier for holes": "an error in a change of 1.12 eV, against a bar of 0.35 and 1.07 for predicting no change, mostly through three doubtful measurements among nine"}}, "first": {"name": "PtSeTe", "formula": "PtTeSe", "structure_type": "octahedra, like CdI₂", "edges_against_the_facing_vacuum_eV": {"r2SCAN": {"valence": -4.976, "conduction": -3.849}, "HSE06": {"valence": -5.115, "conduction": -3.682}, "HSE06_with_spin_orbit_shift": {"valence": -4.844, "conduction": -3.713}}, "edges_in_this_cell's_zone": ["Γ", "0.82 Å⁻¹ from Γ"], "gap_eV": 1.131, "least_direct_gap_eV": 1.656, "vacuum_rise_from_far_to_facing_side_eV": -0.883, "before_relaxing": {"symbols": ["Se", "Pt", "Te"], "cell": [[3.6608, 0.0, 0.0], [-1.8304, 3.170346, 0.0], [0.0, 0.0, 17.188142]], "positions": [[-0.0, 2.113564, 7.0], [0.0, 0.0, 8.444454], [1.8304, 1.056782, 10.188142]]}, "relaxed": {"symbols": ["Se", "Pt", "Te"], "cell": [[3.832608, 0.0, 0.0], [-1.916304, 3.319136, 0.0], [0.0, 0.0, 16.727501]], "positions": [[-0.0, 2.212757, 7.0], [-0.0, 0.0, 8.309944], [1.916304, 1.106379, 9.727501]]}}, "second": {"name": "PbI2", "formula": "PbI2", "structure_type": "octahedra, like CdI₂", "edges_against_the_facing_vacuum_eV": {"r2SCAN": {"valence": -6.648, "conduction": -3.652}, "HSE06": {"valence": -6.923, "conduction": -3.611}, "HSE06_with_spin_orbit_shift": {"valence": -6.747, "conduction": -4.297}}, "edges_in_this_cell's_zone": ["0.29 Å⁻¹ from Γ", "Γ"], "gap_eV": 2.45, "least_direct_gap_eV": 2.702, "vacuum_rise_from_far_to_facing_side_eV": 0.0, "before_relaxing": {"symbols": ["I", "Pb", "I"], "cell": [[4.4902, 0.0, 0.0], [-2.2451, 3.888627, 0.0], [0.0, 0.0, 17.543427]], "positions": [[0.0, 2.592418, 7.0], [0.0, 0.0, 8.771713], [2.2451, 1.296209, 10.543427]]}, "relaxed": {"symbols": ["I", "Pb", "I"], "cell": [[4.564774, 0.0, 0.0], [-2.282387, 3.95321, 0.0], [0.0, 0.0, 17.767776]], "positions": [[-0.0, 2.635473, 7.0], [-0.0, 0.0, 8.883888], [2.282387, 1.317737, 10.767776]]}}, "alignment": "type II, with electrons in PbI₂ and holes in PtSeTe, 0.51 eV apart", "barriers_from_first_into_second_eV": {"electron": -0.626, "hole": 1.945}, "stack": {"principal_strains": [[0.0159, 0.0159], [-0.0151, -0.0151]], "spacing_A": 3.812, "rigid_binding_meV_per_A2": 10.83, "rise_of_second_sheet_by_the_dipole_eV": -0.042, "before_relaxing": {"symbols": ["Se", "Pt", "Te", "Se", "Pt", "Te", "Se", "Pt", "Te", "Se", "Pt", "Te", "I", "Pb", "I", "I", "Pb", "I", "I", "Pb", "I"], "cell": [[7.786752, 0.0, 0.0], [-3.893376, 6.743525, 0.0], [0.0, 0.0, 24.122277]], "positions": [[-0.0, 2.247841, 7.0], [0.0, 0.0, 8.309944], [1.946688, 1.123921, 9.727501], [-1.946688, 5.619604, 7.0], [-1.946688, 3.371763, 8.309944], [-0.0, 4.495684, 9.727501], [3.893376, 2.247841, 7.0], [3.893376, 0.0, 8.309944], [5.840064, 1.123921, 9.727501], [1.946688, 5.619604, 7.0], [1.946688, 3.371763, 8.309944], [3.893376, 4.495684, 9.727501], [2.905584, 0.17, 17.122277], [4.203376, 2.417842, 15.238389], [1.607792, 2.417841, 13.354501], [-0.987792, 2.417842, 17.122277], [0.31, 4.665683, 15.238389], [-2.285584, 4.665683, 13.354501], [2.905584, 4.665684, 17.122277], [0.31, 0.17, 15.238389], [5.501168, 0.17, 13.354501]]}, "relaxed": {"symbols": ["Se", "Pt", "Te", "Se", "Pt", "Te", "Se", "Pt", "Te", "Se", "Pt", "Te", "I", "Pb", "I", "I", "Pb", "I", "I", "Pb", "I"], "cell": [[7.786752, 0.0, 0.0], [-3.893376, 6.743525, 0.0], [0.0, 0.0, 24.324097]], "positions": [[-0.003429, 2.248113, 7.000629], [-0.000369, -0.000726, 8.280827], [1.949619, 1.115251, 9.66001], [-1.944783, 5.623955, 7.0], [-1.947357, 3.376687, 8.280986], [0.002345, 4.495943, 9.670273], [3.893784, 2.248619, 7.001213], [3.896863, -0.000954, 8.281262], [5.843108, 1.133935, 9.654012], [1.948002, 5.614507, 7.000678], [1.944878, 3.368623, 8.28316], [3.885359, 4.494414, 9.664373], [2.902675, 0.17453, 17.324097], [4.202566, 2.41925, 15.406173], [1.604852, 2.432896, 13.472989], [-0.98978, 2.412735, 17.32348], [0.309793, 4.665466, 15.401708], [-2.276038, 4.665856, 13.465999], [2.910393, 4.665971, 17.323201], [0.310716, 0.168889, 15.407124], [5.493812, 0.15424, 13.483218]]}}, "run_times": ["HSE06 bands of a free sheet in our DFT code, on 12×12 k-points (3 atoms): 80 s on 16 vCPUs (Intel Xeon).", "HSE06 bands of a free sheet with spin–orbit coupling in our DFT code, on 12×12 k-points (3 atoms): 552 s on 16 vCPUs (Intel Xeon).", "r²SCAN bands of a free sheet with spin–orbit coupling in our DFT code, on 24×24 k-points (3 atoms): 36 s on 16 vCPUs (Intel Xeon).", "single point in r²SCAN+rVV10, in our DFT code, 3 runs (9 to 21 atoms): 13 to 23 s each on 8 vCPUs (AMD EPYC, Intel Xeon)."]}